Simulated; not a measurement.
{"formula": "ZnMn4F10", "space_group": "R-3m", "property": "lattice thermal conductivity", "of": {"temperature_K": 300}, "method": {"name": "harmonic phonons by finite displacements in r²SCAN+U", "program": "Our DFT code for the forces and phonopy 4.13 for the interpolation, with our own scripts for the force constants and sums", "known_error": "In our tests of r²SCAN, 11 of 136 crystals with a measured structure had an imaginary mode, and in 7 crystals whose lowest mode was at 20i to 73i cm⁻¹, VASP's lay within 9 cm⁻¹ of it."}, "notes": ["Its magnetic state has less symmetry than its space group, as has any distortion that comes with it, which can split modes, and where it makes two kinds of one named point, the softer is listed.", "Wavevectors q are in the reciprocal axes of the conventional cell.", "The remaining notes are on the crystal's structure and ground state.", "In our tests on five chlorides and bromides, the gap in r²SCAN with a U was up to 1.5 eV too narrow. We have tested no fluoride, whose gap may be several eV too narrow.", "r²SCAN+U can choose the wrong magnetic order, or give one to a crystal that really has none."], "caution": "Some of these results are doubtful; see the notes after them.", "structure": {"cell": {"a": 3.644, "c": 44.204}, "sites": [["Zn", "3a", 0, 0, 0], ["Mn", "6c", 0, 0, 0.2006], ["Mn", "6c", 0, 0, 0.398], ["F", "6c", 0, 0, 0.0475], ["F", "6c", 0, 0, 0.1497], ["F", "6c", 0, 0, 0.2516], ["F", "6c", 0, 0, 0.3484], ["F", "6c", 0, 0, 0.449]], "relaxed_in": "r²SCAN+U (U = 1.7 eV on Mn)", "starting_structure": "a calculated one from the Alexandria database"}, "values": {"conductivity_W_per_m_K": null}, "ground_state": {"method": "r²SCAN+U", "program": "our DFT code", "energy_above_hull_meV_per_atom": 50, "magnetic_order": "antiferromagnetic"}, "notes_on_the_results": {"notes": ["No conductivity was calculated, since the Boltzmann equation needs every phonon to be real.", "There are imaginary modes at 4 of the 6 wavevectors that were calculated. The lowest calculated mode is 118i cm⁻¹ at q = (0, 1/2, 1). It has 97% of its kinetic energy on F. F moves furthest. So the crystal would distort at 0 K, unless zero-point motion prevents it. Heat can make such a structure stable, which harmonic phonons can't show.", "The remaining notes are on the crystal's structure and ground state.", "In rougher runs, whose k-points may differ, another magnetic order lies only 2.5 meV per Mn above the one that is given, and has a gap in r²SCAN+U that is about 0.4 eV narrower."]}, "run_times": {"this_property": ["Our DFT code, r²SCAN+U single point, 129 runs (spin-polarised): from 12 s (30 atoms, 48 k-points) to 52 s (60 atoms, 24 k-points) on 16 vCPUs, summing to 65 min.", "Our DFT code, PBEsol+U single point (30 atoms, 40 k-points, spin-polarised): 22 s on 4 vCPUs (AMD EPYC).", "Our DFT code, PBEsol+U single point (30 atoms, 120 k-points, spin-polarised): 18 s on 16 vCPUs (AMD EPYC).", "Our DFT code, PBEsol+U relaxation (30 atoms, 40 k-points, spin-polarised, 5 steps): 11 s on 16 vCPUs (AMD EPYC).", "Our DFT code, PBEsol+U single point with band energies, 2 runs (30 atoms, 120 k-points, spin-polarised): 31 s (bands at 72 k-points) and 31 s (bands at 6 k-points) on 16 vCPUs.", "Our DFT code, PBEsol+U DFPT permittivity and Born charges with their ground state (30 atoms, 40 k-points, further k-points of its own for the field's response, spin-polarised): 63 s on 16 vCPUs (AMD EPYC).", "phonopy, phonon spectrum and thermal properties from given force constants (15 atoms): 8 s on 4 vCPUs (AMD EPYC).", "phonopy, phonon density of states from given force constants (15 atoms): 4 s on 4 vCPUs (AMD EPYC).", "Together these used 18 vCPU-hours."]}}